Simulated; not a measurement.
{"formula": "PbMn5Cl12", "space_group": "C2/m", "property": "orbital make-up of the electronic states", "method": {"name": "r²SCAN+U+rVV10 (U = 1.7 eV on Mn), with Löwdin's projections of the states", "program": "our DFT code", "known_error": "In our tests on eleven compounds of Cr to Ni, VASP's U, which acts on other orbitals than our DFT code's, gave the d states 1 to 9 points more of the valence edge, in one made the lowest empty state another band's, and moved the d states' centre up by up to 0.4 eV and the anion's p down by up to 0.6 in the five where those were compared, while another choice of orbitals often changes a share by 10 to 60% of itself."}, "notes": ["Our DFT code projects the states on free atoms' orbitals, made orthogonal by Löwdin's method, and our own script averages over energy, so counts and shares are approximate.", "A shell's centre is the mean energy of the middle 80% of its filled states, over all its element's atoms, and its marks are the means around their 10% and 90% points. Its count includes its share of the bonds, so a formally empty shell has one too.", "Energies are from the valence-band top, and states are counted down to −12 eV, or −17 for Pb 6s, Pb 6p and Cl 3p. A shell may have gaps between its marks, so its centre is a mean and needn't be a level. Weight in a distant band can pull a mark far out, and the centre too.", "The U lowers the filled states of the shell that it acts on and raises the empty ones, so these figures depend on its size.", "The shares of the highest filled and the lowest empty state are means over any states that are degenerate with them. Those within 0.3 eV can differ, since a flatter band nearby can outweigh that state.", "The rest of the states lies in shells that aren't named, such as most elements' outer s, or in no orbital, as between the atoms. Most metals' empty p shells aren't projected on, so their neighbours' counts and shares take in part of that weight.", "These states are calculated without spin–orbit coupling, which would split Pb 6p.", "The remaining notes are on the crystal's structure and ground state.", "In our tests on five chlorides and bromides, the gap in r²SCAN with a U was up to 1.5 eV too narrow.", "With spin–orbit coupling a gap in r²SCAN+U+rVV10 is usually too narrow, so it needn't be nearer the real one than the gap without.", "r²SCAN+U+rVV10 can choose the wrong magnetic order, or give one to a crystal that really has none."], "caution": "The crystal's structure or ground state is in some doubt; see the notes after the results.", "values": {"filled_shells": {"Pb 6s": {"electrons_per_atom": 2.0, "centre_eV": -6.0, "lower_mark_eV": -8.0, "upper_mark_eV": -0.3}, "Pb 6p": {"electrons_per_atom": 1.3, "centre_eV": null, "lower_mark_eV": null, "upper_mark_eV": -2.1}, "Mn 3d": {"electrons_per_atom": 5.2, "centre_eV": -2.83, "lower_mark_eV": -4.2, "upper_mark_eV": -0.7}, "Cl 3p": {"electrons_per_atom": 5.6, "centre_eV": -2.48, "lower_mark_eV": -4.1, "upper_mark_eV": -0.7}}, "shares_within_0.3_eV_of_the_valence_band_top_percent": {"Cl 3p": 67, "Mn 3d": 28, "Pb 6s": 4, "the rest": 1}, "shares_within_0.3_eV_of_the_conduction_band_bottom_percent": {"Mn 3d": 86, "Pb 6p": 2, "Cl 3p": 2, "the rest": 10}, "shares_of_the_highest_filled_state_percent": {"Cl 3p": 65, "Mn 3d": 34, "the rest": 1}, "shares_of_the_lowest_empty_state_percent": {"Mn 3d": 84, "Cl 3p": 2, "Pb 6p": 1, "the rest": 13}, "other_spins_edge_below_the_valence_band_top_eV": 0.12, "other_spins_edge_above_the_conduction_band_bottom_eV": 0.28, "top_and_bottom_have_opposite_spins": false}, "structure": {"cell": {"a": 6.564, "b": 11.368, "c": 11.807, "beta": 100.68}, "sites": [["Pb", "2a", 0, 0, 0], ["Mn", "2d", 0, 0.5, 0.5], ["Mn", "4g", 0, 0.3333, 0], ["Mn", "4h", 0, 0.1664, 0.5], ["Cl", "4i", 0.1263, 0, 0.3821], ["Cl", "4i", 0.33, 0, 0.8729], ["Cl", "8j", 0.1288, 0.3338, 0.3849], ["Cl", "8j", 0.2286, 0.1862, 0.1271]], "relaxed_in": "r²SCAN+U+rVV10 (U = 1.7 eV on Mn)", "starting_structure": "a calculated one from the Alexandria database"}, "ground_state": {"method": "r²SCAN+U+rVV10", "program": "our DFT code", "energy_above_hull_meV_per_atom": 31, "magnetic_order": "ferrimagnetic", "kind_of_order_is_decided_in_this_method": false}, "notes_on_the_results": {"notes": ["Part of Pb 6p lies far down, among the s bands, which pull its lower mark down to −14.7 eV, and can pull its centre too, which comes out at −5.09 eV, so neither is given as a value.", "The remaining notes are on the crystal's structure and ground state.", "The magnetic order is undecided, since the lowest states are too close to rank with confidence."]}, "run_times": {"this_property": ["Our DFT code, r²SCAN+U+rVV10 single point with density of states (18 atoms, 75 k-points, 500-point k-mesh for the density of states, spin-polarised): 3.0 min on 16 vCPUs (Intel Xeon)."]}}